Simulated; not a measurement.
{"formula": "PuI2F", "space_group": "R3m", "property": "refractive index and optical absorption", "method": {"name": "r²SCAN+rVV10 by independent particles, moved to HSE06's gap, without excitons, local fields, phonons or spin–orbit coupling", "program": "dft", "known_error": "We have no test on magnets, and in our tests on 54 other crystals with direct gaps over 1.2 eV, it missed the refractive index measured below the gap by 3% on average."}, "notes": ["Spin–orbit coupling, which is left out, splits a partly filled f shell, and may change the gap and this spectrum markedly.", "The onsets share the error of HSE06's gap. We have no test on such magnets, and in our tests on four magnetic dioxides of actinides HSE06 missed the measured gap by 0.3 eV on average.", "Coordinates of k are in the reciprocal axes of the conventional cell.", "The remaining notes are on the crystal's structure and ground state.", "A partly filled 5f shell has several states in r²SCAN, and a calculation can end in one that is up to 0.1 eV per atom above the lowest, with another gap and another ranking of the magnetic orders.", "r²SCAN puts the filled 5f levels of plutonium too high and the empty ones too low, so the real gap may be much wider than r²SCAN's, as it was by 1.5 to 2 eV in our tests of three dioxides.", "With spin–orbit coupling a gap in r²SCAN+rVV10 is usually too narrow, so it needn't be nearer the real one than the gap without.", "r²SCAN+rVV10 can choose the wrong magnetic order, or give one to a crystal that really has none."], "caution": "Some of these results are doubtful; see the notes after them.", "values": {"refractive_index_at_long_wavelengths": 2.08, "electronic_permittivity": 4.32, "refractive_index_at_589_nm": 2.17, "refractive_index_at_589_nm_by_polarisation": {"across c": 2.17, "along c": 2.18}, "birefringence_at_long_wavelengths": 0.041, "birefringence_at_589_nm": 0.039, "abbe_number": null, "onset_of_direct_absorption_at_1_per_μm_eV": 2.63, "onset_above_band_gap_eV": 0.06, "onset_of_direct_absorption_at_10_per_μm_eV": 2.91, "direct_absorption_at_589_nm_per_μm": 0, "efficiency_of_an_ideal_solar_cell_0.5_μm_thick_by_direct_absorption_percent": 9.4}, "structure": {"cell": {"a": 4.196, "c": 23.385}, "sites": [["Pu", "3a", 0, 0, 0], ["I", "3a", 0, 0, 0.2399], ["I", "3a", 0, 0, 0.4268], ["F", "3a", 0, 0, 0.6661]], "relaxed_in": "r²SCAN+rVV10", "starting_structure": "a calculated one from the Alexandria database"}, "ground_state": {"method": "r²SCAN+rVV10", "program": "dft", "energy_above_hull_meV_per_atom": 0, "magnetic_order": "ferromagnetic", "kind_of_order_is_decided_in_this_method": false}, "notes_on_the_results": {"notes": ["Every transition is moved up by 2.15 eV, which makes the least direct gap 2.62 eV, as in HSE06. The band gap in HSE06 is 2.57 eV, and without phonons nothing is absorbed between the two.", "The transition across r²SCAN+rVV10's least direct gap, at the zone-boundary point k = (0.5, 0, 0.5), is weak: its Kane energy 2|p|²/m is 0.01 eV, as a mean over polarisations (0.02 across c and 0.00 along c). No transition at that point up to 3.0 eV higher has a mean Kane energy of 1 eV.", "Some polarisation reaches 1 per μm at 2.62 eV, and at 2.85 eV all of them do, a spread of 0.22 eV. By axis, it is first reached at 2.62 eV across c and 2.79 eV along c.", "Up to 10 eV, the mean ε₂, smoothed by 0.1 eV, has peaks of 1.6 at 3.0 eV, 0.69 at 4.1 eV and 7.8 at 9.0 eV.", "The mean index rises by 0.1507 from 656 to 486 nm, for an Abbe number of 7.8, which doesn't count, since the crystal absorbs at or near those wavelengths.", "Sunlight (AM1.5G) offers 5.4 mA/cm² above the band gap of 2.57 eV, of which a film 500 nm thick on a mirror, with no reflection at its front, absorbs 4.5 by direct transitions. With only the radiative loss of a perfect absorber with that gap, a film's efficiency would be 9.4%. That is as uncertain as the absorption near the edge.", "The shift exceeds the gap that it corrects, so the strength of the absorption near the edge is uncertain. Where that absorption is strong, the index is uncertain too, even at long wavelengths. In a magnet one shift for all transitions is crude, and those within an ion's own shell, which colour many such crystals, are missing. Its magnetic order, with its orbitals, has less symmetry than the given structure, and so adds to any difference between polarisations. Domains, or warmth, would average that part out. Local fields would lower the index and the absorption most for light polarised perpendicular to its layers. In our tests on four layered semiconductors, that index less the one within the layers was 0.2 to 0.6 too high, so a large birefringence may be half the real one, and a small one many times too small or of the wrong sign. With Pu, spin–orbit coupling could lower the edge by anything from almost nothing to about 1.2 eV, and no value from this spectrum is corrected for that. If p, d or f levels of Pu and I form a band edge, spin–orbit coupling mixes them, which can brighten a weak or forbidden transition, though not one that parity forbids, and can shrink the spread between polarisations. r²SCAN+rVV10 misplaces the f levels of Pu, so the transitions from or to them are unreliable.", "The order of its spins splits polarisations that the given structure makes alike, so the spread of the onsets is unsure, and the birefringence may owe something to that order.", "The remaining notes are on the crystal's structure and ground state.", "The ground state's moments on plutonium are the spins alone, without the orbital moments that spin–orbit coupling brings. The real moments on plutonium, and their order, may be quite different, or they may vanish.", "The magnetic order is undecided, since the lowest states are too close to rank with confidence.", "A distortion to a lower symmetry strains the crystal by up to 0.3% and shifts atoms by up to 0.02 Å, which is averaged out in the structure that is given."]}, "run_times": {"this_property": ["HSE06 single point with band energies, 2 runs (4 atoms, 64 k-points, bands at 7 k-points, spin-polarised): 4.8 to 11 min each on 16 vCPUs (Intel Xeon).", "PBEsol+U single point, 2 runs (4 atoms, 24 k-points, spin-polarised): 11 to 18 s each on 4 vCPUs (Intel Xeon).", "PBEsol+U search for the lowest filling of the orbitals (4 atoms, 24 k-points, spin-polarised, light settings): 65 s on 4 vCPUs (Intel Xeon).", "r²SCAN+rVV10 single point with independent-particle optics, 2 runs (4 atoms, 324 k-points, spin-polarised): 2.5 min (1 k-point for the optics, 18 empty bands) and 5.9 min (34 empty bands, k·p interpolation between the k-points) on 4 vCPUs (AMD EPYC).", "Together these used 4.8 vCPU-hours."]}}